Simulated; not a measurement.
{"formula": "Co13Ir2", "space_group": "P-1", "property": "Mössbauer parameters", "of": {"nucleus": "193Ir"}, "method": {"name": "r²SCAN", "program": "dft", "known_error": "These runs use the DFT code's usual PAW data, as the ground state did."}, "notes": ["The hyperfine field rests on the calculated magnetic order, leaves out its orbital and dipolar parts, which can be as large, and isn't given as a value. It has hardly been tested at this nucleus, and may be several times off.", "Spin–orbit coupling is left out, which can move the gradients at and beside Ir. In our tests it moved some heavy elements' by next to nothing, and Bi's in Bi₂Se₃ by over half.", "The gradients are those of the magnetic state, whose order, uneven filling of the orbitals or slight distortion can give a site a gradient or an asymmetry that the structure's symmetry forbids.", "The remaining notes are on the crystal's structure and ground state.", "The magnetic orders were compared without spin–orbit coupling, which is strong on Ir, and can change which is lowest.", "r²SCAN can give a metal moments that are too large, or that the real one lacks, and can choose the wrong order."], "values": {"sites": {"Ir": {"isomer_shift_mm_per_s": 0.84, "quadrupole_splitting_mm_per_s": -0.45, "Vzz_1e21_V_per_m2": -2.87, "asymmetry": 0.32, "Vzz_axis": "along its bonds to Co and Ir", "contact_hyperfine_field_T": null}}}, "structure": {"cell": {"a": 4.383, "b": 5.679, "c": 7.57, "alpha": 72.52, "beta": 73.49, "gamma": 82.7}, "sites": [["Co", "1a", 0, 0, 0], ["Co", "2i", 0.0691, 0.3967, 0.7422], ["Co", "2i", 0.2016, 0.2054, 0.1926], ["Co", "2i", 0.2675, 0.6003, 0.9352], ["Co", "2i", 0.3328, 0.9974, 0.6749], ["Co", "2i", 0.4054, 0.4002, 0.3922], ["Co", "2i", 0.4683, 0.8003, 0.1278], ["Ir", "2i", 0.1371, 0.7946, 0.4647]], "relaxed_in": "r²SCAN", "starting_structure": "a calculated one from the Alexandria database"}, "ground_state": {"method": "r²SCAN", "program": "dft", "energy_above_hull_meV_per_atom": null, "magnetic_order": "ferromagnetic"}, "notes_on_the_results": {"notes": ["The parameters are for atoms at rest. Velocities are for the γ ray of 73 keV. The splitting has the sign of eQVzz, for the ground level's tabulated quadrupole moment Q of +751 mb (Stone, IAEA, INDC(NDS)-0833, 2021).", "At Ir the calculation gives a contact hyperfine field of −77.9 T, counted as positive along the crystal's net spin moment.", "By Löwdin's projections in the DFT code, Ir's d orbitals hold 8.13 electrons, and dxy + dx²−y² − (dxz + dyz)/2 − dz² is +0.05, with z along the axis of Vzz. These counts move charge from anions to cations, so they compare only between sites with like neighbours, and to about 0.03 electron. A positive imbalance makes Vzz more positive, but uneven p orbitals, which aren't counted, often outweigh it.", "The isomer shift is against Ir metal, from the density at the nucleus by a straight line that is fitted to the measured shifts of 7 sites. So few sites make the known error itself unsure, and five of them are complex ions, which we calculated in salts of our own choice.", "The remaining notes are on the crystal's structure and ground state.", "We don't give the energy above the hull, which is in doubt."]}, "run_times": {"this_property": ["r²SCAN single point with electric field gradients (15 atoms, 1,200 k-points, spin-polarised): 3.9 min on 16 vCPUs (Intel Xeon).", "r²SCAN single point with electric field gradients on a coarser k-mesh as a check (15 atoms, 576 k-points, spin-polarised): 3.7 min on 16 vCPUs (Intel Xeon).", "r²SCAN single point (15 atoms, 576 k-points, spin-polarised): 4.3 min on 16 vCPUs (AMD EPYC).", "Together these used 3.2 vCPU-hours."]}}